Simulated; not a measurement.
{"formula": "AlCr3VTe8", "space_group": "R3m", "property": "magnetocrystalline anisotropy and orbital moments", "method": {"name": "r²SCAN with spin–orbit coupling, in the projected form, by second variation, summed by tetrahedra, without the spins' canting", "program": "dft", "known_error": "On 20 ferromagnetic metals in our tests, given their measured structures and orders, it had the measured easy direction for 16 and the anisotropy constant within a factor of two for 10, but another order can reverse its sign. r²SCAN has no unique form for spins that can tilt. On 60 random magnets with small cells, in the DFT code but with smearing, older PAW data and coarser k-meshes, the spin–orbit part in its multicollinear form, which we trust less, differed from the projected form's by a median of 21%, and had the other sign for 6."}, "notes": ["These values belong to the calculated collinear order, which may well not be the real one, and another order would have others.", "The anisotropy field is 2K/M, the magnetic hardness is √(K/μ₀M²), and the bound on the energy product is for a coercivity as large as that field.", "The anisotropy is for 0 K, and includes the dipolar energy. We haven't tested the orbital moments against measurements.", "An element's sites are numbered as they come in the structure.", "The remaining notes are on the crystal's structure and ground state.", "r²SCAN+rVV10 can give a metal moments that are too large, or that the real one lacks, and can choose the wrong order."], "caution": "The crystal's structure or ground state is in some doubt; see the notes after the results.", "structure": {"cell": {"a": 7.94, "c": 19.205}, "sites": [["Al", "3a", 0, 0, 0], ["Cr", "9b", 0.1572, 0.8428, 0.4584], ["V", "3a", 0, 0, 0.6057], ["Te", "3a", 0, 0, 0.3751], ["Te", "3a", 0, 0, 0.864], ["Te", "9b", 0.1514, 0.8486, 0.7074], ["Te", "9b", 0.165, 0.835, 0.2031]], "relaxed_in": "r²SCAN+rVV10", "starting_structure": "a calculated one, made by putting other elements into a structure from the Materials Project or the Crystallography Open Database and relaxing it with the learned potential PET-OMat"}, "values": {"anisotropy_constant_MJ_per_m3": 1.93, "anisotropy_energy_meV_per_magnetic_atom": 1.1, "easy_axis": "c", "direction_is_clear_of_the_k_point_error": true, "anisotropy_field_T": 15, "magnetic_hardness_parameter": 4.66, "bound_on_the_energy_product_kJ_per_m3": 22, "spin_magnetisation_T": 0.33, "orbital_moments_μB": {"spins along c": {"Al": 0.002, "Cr": 0.018, "V": -0.032, "Te1": 0.034, "Te2": 0.022, "Te3": 0.015, "Te4": 0.03}, "spins along a": {"Al": 0.0, "Cr": 0.016, "V": -0.038, "Te1": 0.028, "Te2": 0.012, "Te3": 0.017, "Te4": 0.033}}}, "ground_state": {"method": "r²SCAN+rVV10", "program": "dft", "energy_above_hull_meV_per_atom": 30, "magnetic_order": "ferromagnetic"}, "notes_on_the_results": {"notes": ["Spin–orbit coupling is added to the collinear state by second variation. In r²SCAN the spin moments within atomic spheres are Al 0.03, Cr 3.08, V 1.98, Te1 −0.21, Te2 −0.12, Te3 −0.14, Te4 −0.21 μB. The magnetic atoms are taken to be those of Cr and V.", "The easy axis is c. Spins at right angles to it, along a, cost 1.05 meV per magnetic atom more, so K = 1.93 MJ/m³, to within about 0.09 from the k-points and how they are summed.", "In meV per magnetic atom, the energy along a less that along c is made of +1.06 from spin–orbit coupling in second variation with smearing, +0.00 from removing the smearing and +0.00 from the dipolar fields between the atoms (without a sample's shape). Half the change in each element's spin–orbit energy is Al +0.00, Cr +0.01, V −0.05, Te +0.76. That splits what two elements cause together equally between them, and would add up to the first part if second order were exact.", "Orbital moments are means over a site's atoms, projected on orthogonalised (Löwdin) atomic orbitals, in second variation, and positive where parallel to the atom's spin.", "The dipolar part is summed over the spin density of the run without spin–orbit coupling. It leaves out each atom's field on itself, taking an atom to be all the points that lie nearest to it.", "In its projected form, r²SCAN sees the spin density only along the direction that is being tested, so a tilt of the spins away from that direction has no exchange field. Symmetry lets the spins cant when they lie along some of these directions. The projected form leaves out the energy of that canting, which can exceed the whole anisotropy, and reverse its sign.", "The finest k-mesh has 1,000 points. The directions' energies are summed on it by tetrahedra, which have no smearing but converge more slowly with the k-mesh. The density, the spin and orbital moments and the elements' shares have a Gaussian smearing of 0.1 eV. The PAW data and the cutoff, of 528 eV, are the defaults of the DFT code.", "The remaining notes are on the crystal's structure and ground state.", "The V ions lie on a symmetry axis and, by a rough count from the net moment, may have their d level partly filled, and no run started from a Jahn–Teller distortion that alternates from ion to ion. So r²SCAN+rVV10 could have missed a gap that needs such a distortion, or an order of the orbitals or charges."]}, "run_times": {"this_property": ["r²SCAN single point (13 atoms, 5×5×5 k-mesh, spin-polarised): 32 s on 4 vCPUs (Intel Xeon).", "NumPy and SciPy, dipolar sum over the spin density: 9 s on 4 vCPUs (Intel Xeon).", "r²SCAN single point with force-theorem magnetic anisotropy, continued from the converged state (13 atoms, 5×5×5 k-mesh, 10×10×10 k-mesh for the non-self-consistent bands, spin-polarised): 4.0 min on 4 vCPUs (Intel Xeon).", "Together these used 19 vCPU-minutes."]}}